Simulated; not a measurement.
{"material": "Y₃Ge₅ on InGaAs₂(110)", "family": "semiconductors under one contact", "design": {"semiconductor": "InGaAs2", "face": "(110)", "contact": "Y3Ge5"}, "name": "Y₃Ge₅ on InGaAs₂(110)", "semiconductor": "InGaAs2", "semiconductor_face": "(110)", "contact": "Y3Ge5", "contact_structure": "AlB₂ type with ordered vacancies", "contact_space_group": "P-62m", "spin": "none, so any magnetic order is left out", "terminating_element": null, "segregated_element": null, "method": "Periodic cells of alternating semiconductor and contact, each with two interfaces and its own orientation of the contact, which takes the strain. The learned potential PET-MAD chose each cell's endings and arrangement. Our DFT code then relaxed all but the semiconductor's middle in r²SCAN (PAW, 480 eV). A barrier joins r²SCAN's Fermi level to the bulk's HSE06 band edges through the electrostatic potential in that middle, with spin–orbit coupling in the valence edge. It and the interface energy are means of the cell's two interfaces. The interface energy is against the bulk semiconductor and the strained contact, whose strain energy is the learned potential's, at the chemical potentials given, which are in the middle of any range that is left free, and against the pure element for any added atoms. That with no reservoir has each cell at the potentials that favour it least, of those that the two crystals allow with the difference between the two mixed elements held as given. A relaxation has settled once its forces are under 0.12 eV/Å and the next step promises under 0.03 eV, or once they are under 0.35 eV/Å and two steps have gained under 0.03 eV.", "check_against_measurements": {"summary": "The calculated electron barriers were compared with 84 published values, for cleanly laid metals and a few silicides on 16 semiconductors, and their difference between two semiconductors under one contact was 0.42 eV off (root mean square), or 0.38 eV without two partly finished cases. Diamond, SiC, GaN and ZnO were then set aside, as their barriers had been 0.6 to 1.2 eV off in separate checks of changing the contact, and on the other eleven it was 0.30 eV off, against 0.58 eV for predicting none, with barriers that were 0.16 eV too low on average, and nearly 0.4 eV on ZnS, ZnTe and CdTe. The difference between two contacts on one III–V crystal was worse than predicting none, and so was that between two nitrides or other such compounds on Si or Ge. On Ge, counting a later comparison, six of the seven contacts that were calculated under 0.35 eV measure 0.49 to 0.60. The ordered alloys, InAs, GaSb, AlSb, AlP, BP, BAs, BeTe, CdSe, the polar faces of CdS, compound contacts on any of these but Si and Ge, hole barriers, interface energies and the effect of changing the face are unchecked.", "properties": {"electron barrier": {"bar": "missed, with an error in a change of 0.42 eV, against a bar of 0.40 and 1.50 for predicting no change, once two partly finished cases are counted", "least_change_taken_as_resolved": "0.45 eV"}}, "failed": {"a barrier's change between two contacts on one III–V crystal": "an error in a change of 0.22 eV, against a bar of 0.40 and 0.17 for predicting no change", "a barrier's change between two nitrides or other such compounds on Si or Ge": "an error in a change of 0.36 eV, against a bar of 0.40 and 0.26 for predicting no change"}}, "notes": ["arsenic's chemical potential is against its layers as r²SCAN relaxed them, which lie much further apart than in grey arsenic", "every interface is clean and at 0 K; the search lets the outer 3 to 4 Å of each crystal mix, which for a reactive metal can take up most or all of the contact, as that may be only 11 Å thick", "the search is short and can miss the lowest arrangement, and the barriers have no image lowering or band bending", "the k-mesh is shifted to leave out the zone's centre, so states at a band's very edge aren't sampled; a negative barrier means that the Fermi level lies in the band, and its size is rough", "VASP supplied the band edges' small steps from the k-mesh to the true extrema, and the spin–orbit shift", "the two mixed elements' chemical potentials differ as the energies of formation of InAs and GaAs do, or as nearly as the contact allows", "InGaAs₂ is an ordered crystal, which stands for the alloy with equal parts"], "caution": "Some of these results are doubtful; see the notes after them.", "electron_barrier_eV": 0.04, "hole_barrier_eV": 0.48, "hse06_band_gap_eV": 0.52, "interface_energy_J_per_m2": -0.19, "interface_energy_with_no_reservoir_J_per_m2": 0.52, "values_are": "means over the cells", "cells_without_a_result": 0, "barrier_standard_error_eV": 0.14, "barrier_standard_error_is": "from the 0.14 eV by which such a contact's cells usually scatter", "chemical_potentials_against_the_elements_eV": {"In": -0.36, "Ga": -0.49, "As": -0.36, "Y": -1.02, "Ge": -0.61}, "cells": [{"contact_face": "(11-20)", "contact_strains_percent": [-0.4, -0.9], "area_angstrom2": 98.4, "formula": "As56Ga26Ge32In28Y27", "electron_barrier_eV": 0.04, "hole_barrier_eV": 0.48, "interface_energy_J_per_m2": -0.19, "rough_electron_barriers_at_the_semiconductors_upper_and_lower_faces_from_the_field_in_its_middle_eV": [0.15, -0.07], "k_mesh": [4, 2, 1], "largest_force_eV_per_angstrom": 0.079, "relaxation_settled": true, "thickest_mixed_layer_angstrom": 2.6, "contact_atoms": 59, "contact_atoms_over_3.6_angstrom_from_the_semiconductors": 37, "structure_from_the_learned_potential": {"lattice_angstrom": [[8.308, 0.0, 0.0], [0.0, 11.84, 0.0], [-4.222, 3.966, 42.384]], "species": ["Ge", "Ge", "Ge", "Ge", "Ge", "Ge", "Ge", "Ge", "Y", "Y", "Y", "Y", "Y", "Y", "Ge", "Ge", "As", "As", "In", "In", "As", "As", "In", "In", "Y", "Y", "Ga", "Ga", "As", "As", "Ga", "Ga", "As", "As", "As", "As", "As", "As", "In", "In", "In", "In", "Ga", "Ga", "Ga", "Ga", "As", "As", "As", "As", "As", "In", "As", "In", "As", "In", "As", "In", "Ga", "As", "Ga", "As", "Ga", "As", "Ga", "As", "As", "In", "As", "In", "As", "In", "As", "In", "Ga", "As", "Ga", "As", "Ga", "As", "Ga", "As", "As", "In", "As", "In", "As", "In", "As", "In", "Ga", "As", "Ga", "As", "Ga", "As", "Ga", "As", "As", "As", "As", "As", "In", "In", "In", "In", "Ga", "Ga", "Ga", "As", "In", "As", "As", "As", "As", "In", "In", "In", "As", "Y", "Ga", "Ga", "Ga", "As", "As", "As", "As", "As", "As", "Y", "Y", "Y", "Y", "Y", "Y", "Ge", "Ge", "Ge", "Ge", "Ge", "Ge", "Ge", "Ge", "Ge", "Ge", "Y", "Y", "Y", "Y", "Y", "Y", "Ge", "Ge", "Ge", "Ge", "Ge", "Ge", "Ge", "Ge", "Ge", "Ge", "Y", "Y", "Y", "Y", "Y", "Y", "Ge", "Ge"], "cartesian_positions_angstrom": [[6.238, 11.312, -18.815], [2.083, 11.334, -18.805], [2.083, 2.638, -18.508], [6.236, 2.497, -18.396], [6.238, 9.04, -17.627], [2.083, 9.042, -17.636], [6.235, 5.085, -17.502], [2.081, 5.116, -17.509], [4.162, 11.166, -16.733], [8.313, 11.166, -16.732], [4.164, 7.142, -16.568], [8.309, 7.142, -16.568], [8.326, 3.264, -16.325], [4.144, 3.264, -16.325], [2.078, 1.236, -15.758], [6.232, 1.244, -15.76], [4.165, 9.465, -14.457], [8.317, 9.465, -14.457], [2.086, 7.67, -14.141], [6.24, 7.668, -14.138], [8.321, 4.732, -13.754], [4.151, 4.732, -13.754], [2.08, 2.992, -13.601], [6.234, 3.022, -13.605], [2.088, 11.232, -13.482], [6.242, 11.231, -13.487], [8.317, 5.854, -11.465], [4.159, 5.854, -11.465], [6.239, 7.223, -11.516], [2.085, 7.226, -11.517], [4.166, 11.846, -11.408], [0.007, 11.846, -11.408], [2.085, 1.474, -11.387], [6.239, 1.483, -11.4], [4.163, 10.504, -9.341], [0.006, 10.504, -9.341], [4.16, 4.563, -9.347], [0.006, 4.563, -9.347], [6.238, 8.889, -9.426], [2.083, 8.893, -9.427], [2.082, 3.004, -9.254], [6.236, 3.003, -9.26], [4.157, 5.945, -7.264], [0.003, 5.945, -7.264], [4.157, 11.819, -7.25], [0.002, 11.819, -7.25], [6.235, 7.308, -7.314], [2.081, 7.309, -7.315], [2.081, 1.339, -7.256], [6.235, 1.341, -7.258], [0.0, 10.478, -5.193], [6.231, 8.88, -5.193], [0.0, 4.557, -5.193], [6.231, 2.96, -5.193], [4.154, 10.478, -5.193], [2.077, 8.88, -5.193], [4.154, 4.557, -5.193], [2.077, 2.96, -5.193], [0.0, 0.0, -3.116], [6.231, 7.283, -3.116], [0.0, 5.92, -3.116], [6.231, 1.363, -3.116], [4.154, 0.0, -3.116], [2.077, 7.283, -3.116], [4.154, 5.92, -3.116], [2.077, 1.363, -3.116], [0.0, 10.478, -1.038], [6.231, 8.88, -1.038], [0.0, 4.557, -1.038], [6.231, 2.96, -1.038], [4.154, 10.478, -1.038], [2.077, 8.88, -1.038], [4.154, 4.557, -1.038], [2.077, 2.96, -1.038], [0.0, 0.0, 1.038], [6.231, 7.283, 1.038], [0.0, 5.92, 1.038], [6.231, 1.363, 1.038], [4.154, 0.0, 1.038], [2.077, 7.283, 1.038], [4.154, 5.92, 1.038], [2.077, 1.363, 1.038], [0.0, 10.478, 3.116], [6.231, 8.88, 3.116], [0.0, 4.557, 3.116], [6.231, 2.96, 3.116], [4.154, 10.478, 3.116], [2.077, 8.88, 3.116], [4.154, 4.557, 3.116], [2.077, 2.96, 3.116], [0.0, 0.0, 5.193], [6.231, 7.283, 5.193], [0.0, 5.92, 5.193], [6.231, 1.363, 5.193], [4.154, 0.0, 5.193], [2.077, 7.283, 5.193], [4.154, 5.92, 5.193], [2.077, 1.363, 5.193], [4.147, 10.391, 7.141], [4.17, 4.612, 7.304], [8.298, 10.438, 7.242], [8.294, 4.621, 7.36], [2.083, 8.821, 7.294], [6.202, 8.799, 7.342], [2.086, 3.014, 7.271], [6.231, 2.996, 7.251], [0.029, 12.199, 8.897], [4.16, 6.04, 9.363], [8.222, 6.03, 9.495], [2.031, 7.348, 9.458], [4.223, 11.277, 9.628], [6.194, 7.527, 9.665], [2.177, 1.328, 9.378], [6.204, 1.354, 9.352], [4.125, 4.682, 11.474], [1.947, 3.134, 11.349], [2.497, 9.272, 11.359], [6.298, 3.108, 11.376], [-0.041, 4.775, 11.652], [5.924, 9.449, 11.953], [4.029, 7.086, 12.477], [2.009, 0.635, 12.683], [6.18, 0.906, 12.938], [-0.175, 11.145, 13.144], [4.185, 11.292, 13.406], [6.149, 7.32, 14.029], [2.003, 2.919, 14.378], [2.034, 7.246, 14.249], [6.18, 3.032, 14.498], [-0.033, 5.11, 14.766], [4.065, 5.028, 15.027], [-0.066, 9.047, 15.387], [4.084, 9.033, 15.495], [-0.058, 1.229, 15.581], [4.084, 1.283, 15.65], [6.175, 11.037, 16.32], [2.005, 11.039, 16.309], [6.172, 6.694, 16.579], [2.018, 6.492, 16.751], [1.979, 3.668, 16.845], [6.206, 3.823, 16.923], [2.001, 8.978, 17.722], [6.179, 8.998, 17.776], [6.18, 1.242, 17.821], [2.006, 1.201, 17.858], [4.096, 11.011, 18.786], [-0.066, 11.009, 18.79], [4.09, 3.078, 18.935], [-0.062, 3.07, 18.947], [4.088, 7.197, 18.918], [-0.057, 7.206, 18.932], [6.174, 5.197, 19.547], [2.014, 5.164, 19.572], [6.169, 9.538, 20.373], [2.016, 9.424, 20.267], [6.17, 0.691, 20.316], [2.016, 0.588, 20.375], [6.166, 3.137, 21.104], [2.016, 3.099, 21.103], [6.168, 7.141, 21.238], [2.015, 7.101, 21.269], [4.092, 5.139, 22.16], [-0.063, 5.138, 22.161], [4.083, 8.929, 22.524], [-0.054, 8.929, 22.523], [4.094, 1.236, 22.419], [-0.067, 1.236, 22.421], [6.167, 10.986, 23.15], [2.013, 10.989, 23.174]]}, "structure_relaxed_in_r2scan": {"lattice_angstrom": [[8.308, 0.0, 0.0], [0.0, 11.84, 0.0], [-4.222, 3.965, 42.434]], "species": ["Ge", "Ge", "Ge", "Ge", "Ge", "Ge", "Ge", "Ge", "Y", "Y", "Y", "Y", "Y", "Y", "Ge", "Ge", "As", "As", "In", "In", "As", "As", "In", "In", "Y", "Y", "Ga", "Ga", "As", "As", "Ga", "Ga", "As", "As", "As", "As", "As", "As", "In", "In", "In", "In", "Ga", "Ga", "Ga", "Ga", "As", "As", "As", "As", "As", "In", "As", "In", "As", "In", "As", "In", "Ga", "As", "Ga", "As", "Ga", "As", "Ga", "As", "As", "In", "As", "In", "As", "In", "As", "In", "Ga", "As", "Ga", "As", "Ga", "As", "Ga", "As", "As", "In", "As", "In", "As", "In", "As", "In", "Ga", "As", "Ga", "As", "Ga", "As", "Ga", "As", "As", "As", "As", "As", "In", "In", "In", "In", "Ga", "Ga", "Ga", "As", "In", "As", "As", "As", "As", "In", "In", "In", "As", "Y", "Ga", "Ga", "Ga", "As", "As", "As", "As", "As", "As", "Y", "Y", "Y", "Y", "Y", "Y", "Ge", "Ge", "Ge", "Ge", "Ge", "Ge", "Ge", "Ge", "Ge", "Ge", "Y", "Y", "Y", "Y", "Y", "Y", "Ge", "Ge", "Ge", "Ge", "Ge", "Ge", "Ge", "Ge", "Ge", "Ge", "Y", "Y", "Y", "Y", "Y", "Y", "Ge", "Ge"], "cartesian_positions_angstrom": [[6.237, 11.238, -18.854], [2.082, 11.221, -18.852], [2.082, 2.742, -18.608], [6.238, 2.558, -18.453], [6.233, 8.977, -17.622], [2.082, 8.987, -17.593], [6.236, 5.082, -17.481], [2.081, 5.127, -17.487], [4.153, 11.129, -16.744], [8.318, 11.13, -16.749], [4.17, 7.115, -16.535], [8.302, 7.115, -16.536], [8.333, 3.237, -16.313], [4.14, 3.236, -16.314], [2.081, 1.215, -15.725], [6.236, 1.23, -15.756], [4.162, 9.442, -14.476], [8.312, 9.442, -14.478], [2.082, 7.672, -14.16], [6.237, 7.677, -14.15], [8.321, 4.724, -13.767], [4.151, 4.723, -13.767], [2.082, 2.991, -13.592], [6.236, 3.018, -13.607], [2.082, 11.186, -13.428], [6.237, 11.207, -13.448], [8.314, 5.864, -11.459], [4.158, 5.864, -11.459], [6.236, 7.234, -11.525], [2.082, 7.239, -11.529], [4.164, 11.865, -11.427], [0.001, 11.864, -11.425], [2.082, 1.502, -11.387], [6.237, 1.514, -11.404], [4.16, 10.517, -9.341], [0.003, 10.517, -9.34], [4.157, 4.574, -9.339], [0.005, 4.574, -9.339], [6.236, 8.898, -9.435], [2.082, 8.901, -9.437], [2.081, 3.012, -9.25], [6.235, 3.014, -9.257], [4.156, 5.952, -7.268], [0.002, 5.951, -7.268], [4.157, 11.818, -7.252], [0.002, 11.819, -7.252], [6.234, 7.318, -7.315], [2.079, 7.32, -7.317], [2.08, 1.339, -7.257], [6.233, 1.342, -7.261], [0.0, 10.478, -5.193], [6.231, 8.88, -5.193], [0.0, 4.557, -5.193], [6.231, 2.96, -5.193], [4.154, 10.478, -5.193], [2.077, 8.88, -5.193], [4.154, 4.557, -5.193], [2.077, 2.96, -5.193], [0.0, 0.0, -3.116], [6.231, 7.283, -3.116], [0.0, 5.92, -3.116], [6.231, 1.363, -3.116], [4.154, 0.0, -3.116], [2.077, 7.283, -3.116], [4.154, 5.92, -3.116], [2.077, 1.363, -3.116], [0.0, 10.478, -1.038], [6.231, 8.88, -1.038], [0.0, 4.557, -1.038], [6.231, 2.96, -1.038], [4.154, 10.478, -1.038], [2.077, 8.88, -1.038], [4.154, 4.557, -1.038], [2.077, 2.96, -1.038], [0.0, 0.0, 1.038], [6.231, 7.283, 1.038], [0.0, 5.92, 1.038], [6.231, 1.363, 1.038], [4.154, 0.0, 1.038], [2.077, 7.283, 1.038], [4.154, 5.92, 1.038], [2.077, 1.363, 1.038], [0.0, 10.478, 3.116], [6.231, 8.88, 3.116], [0.0, 4.557, 3.116], [6.231, 2.96, 3.116], [4.154, 10.478, 3.116], [2.077, 8.88, 3.116], [4.154, 4.557, 3.116], [2.077, 2.96, 3.116], [0.0, 0.0, 5.193], [6.231, 7.283, 5.193], [0.0, 5.92, 5.193], [6.231, 1.363, 5.193], [4.154, 0.0, 5.193], [2.077, 7.283, 5.193], [4.154, 5.92, 5.193], [2.077, 1.363, 5.193], [4.149, 10.403, 7.146], [4.187, 4.603, 7.295], [8.309, 10.437, 7.238], [8.311, 4.633, 7.344], [2.093, 8.824, 7.303], [6.204, 8.816, 7.344], [2.094, 3.014, 7.256], [6.261, 3.006, 7.228], [0.077, 12.239, 8.878], [4.169, 6.03, 9.359], [8.242, 6.028, 9.48], [2.054, 7.329, 9.453], [4.287, 11.307, 9.648], [6.211, 7.516, 9.65], [2.231, 1.358, 9.342], [6.243, 1.392, 9.313], [4.116, 4.683, 11.505], [1.952, 3.101, 11.348], [2.366, 9.338, 11.355], [6.291, 3.092, 11.362], [-0.036, 4.755, 11.624], [5.883, 9.477, 11.917], [3.988, 7.107, 12.425], [1.976, 0.678, 12.701], [6.122, 0.943, 12.958], [-0.232, 11.216, 13.192], [4.156, 11.323, 13.422], [6.123, 7.341, 14.088], [2.014, 2.961, 14.425], [2.021, 7.25, 14.23], [6.176, 3.06, 14.51], [-0.051, 5.137, 14.698], [4.078, 5.036, 15.032], [-0.074, 9.049, 15.396], [4.074, 9.037, 15.494], [-0.067, 1.266, 15.575], [4.08, 1.304, 15.656], [6.172, 11.021, 16.353], [1.989, 11.039, 16.372], [6.198, 6.67, 16.619], [2.015, 6.556, 16.721], [1.957, 3.7, 16.89], [6.191, 3.718, 16.955], [2.007, 8.981, 17.747], [6.168, 8.992, 17.784], [6.174, 1.222, 17.834], [2.012, 1.207, 17.875], [4.09, 10.997, 18.826], [-0.064, 10.998, 18.821], [4.076, 3.04, 18.982], [-0.049, 3.039, 18.975], [4.092, 7.199, 18.931], [-0.052, 7.19, 18.925], [6.169, 5.187, 19.475], [2.022, 5.176, 19.592], [6.169, 9.458, 20.354], [2.015, 9.403, 20.282], [6.17, 0.736, 20.322], [2.012, 0.606, 20.394], [6.164, 3.162, 21.116], [2.011, 3.091, 21.121], [6.171, 7.088, 21.255], [2.01, 7.082, 21.321], [4.089, 5.113, 22.199], [-0.064, 5.114, 22.199], [4.088, 8.896, 22.555], [-0.059, 8.899, 22.555], [4.099, 1.214, 22.452], [-0.072, 1.217, 22.451], [6.167, 10.974, 23.189], [2.014, 10.961, 23.2]]}}], "notes_on_the_results": {"notes": ["at electron barriers under 0.17 eV the Fermi level is inside r²SCAN's own conduction band, whose electrons may hold the barrier up", "in its cell the two crystals have mixed, so the interface isn't abrupt: the barrier there is that of the mixed layer found, and not of the contact's own crystal and face, and the interface energy includes the heat of that reaction, as far as this thin cell and short search let it go", "the search could add or remove atoms at the chemical potentials given, as if from a reservoir, and the interface energy includes what that gained; had the two crystals been their only source, with pure elements left over or the alloy's proportions shifted, the same cells would give 0.52 J/m², or less if those elements reacted in turn", "the calculated gap is 0.2 to 0.4 eV narrower than the measured one"]}, "run_times": ["structure search with the learned potential PET-MAD (169 atoms): 661 s on 16 vCPUs (Intel Xeon).", "r²SCAN relaxation in our DFT code (169 atoms): 185 s on 60 vCPUs (Intel Xeon).", "r²SCAN single point in our DFT code (169 atoms): 455 s on 60 vCPUs (Intel Xeon)."]}